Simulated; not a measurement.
{"reaction": "Ti(iPr)(NMe2)3 → Ti(NMe2)3 + iPr", "what": "Loss of iPr from tris(dimethylamido)(isopropyl)titanium as a radical, in the gas", "ligands": {"iPr": "isopropyl", "NMe2": "dimethylamido"}, "about": "Each species is calculated as one uncharged molecule in vacuum, in its lowest form found, whatever its form in a real solid, liquid or vapour. Molecules are chosen to fill series, and some have never been made.", "series": ["Loss of iPr from M(iPr)(NMe2)3 as a radical, in the gas", "Loss of X from Ti(NMe2)3X as a radical, in the gas", "Loss of iPr from Ti(iPr)Z3 as a radical, in the gas"], "method": {"program": "The DFT code, in Gaussian basis sets, with all electrons and scalar relativity (X2C).", "structures": "Shapes, conformers and spins were searched with the learned potential OrbMol-v2. The lowest few of each spin were then relaxed in PBE0-D3(BJ), which also gave the harmonic vibrations. That used x2c-TZVPPall on C and H, and the energies' basis on other atoms.", "energies": "Single points on those structures, each with a search for lower electronic states, in x2c-TZVPPall (quadruple zeta from K on) with added diffuse functions, and with no counterpoise correction. Open shells are unrestricted, and so is a singlet where that lowers it. Each species has the spin that is lowest in ωB97M-V, which is the main method. ωB97M(2) is a double hybrid. Its second-order term can fail badly for a partly filled d shell, above all in the first row.", "CCSD(T)": "On restricted Hartree–Fock orbitals, in x2c-TZVPPall, plus MP2's change on going to x2c-QZVPPall with added diffuse functions. Hf to Hg instead have cc-pwCVTZ-PP and cc-pwCVQZ-PP, with core potentials. The valence is correlated, with any shells just under it, and the rest is frozen. It isn't extrapolated to a complete basis.", "thermal_terms": "An ideal gas at 1 bar, of rigid rotors with PBE0-D3(BJ)'s unscaled harmonic vibrations. The entropy of modes under about 100 cm⁻¹ is damped by Grimme's formula. Only one conformer counts, so entropies and free energies of floppy molecules are rough. All the methods share these terms, and the spin–orbit shift.", "charges_and_bond_orders": "Intrinsic charges and spin populations come from the DFT code's own form of intrinsic atomic orbitals, and bond orders are Wiberg–Mayer indices in similar orbitals.", "spin_orbit_coupling": "Only degenerate radicals' first-order lowering is counted, from their PBE0 orbitals, or for a free atom from the DFT code's built-in PBE atom."}, "check_against_measurements": "On 30 measured transition metals' bond enthalpies (nearly all to F, Cl or methyl, and none of them to Zr or Hf), ωB97M-V is off by a mean of 18 kJ/mol (4.8%), and passes the marks that were set beforehand. Its changes between like molecules are 23% off, and 47 of the 49 clear ones have the right sign. The other methods' mean errors are PBE0-D3(BJ) 3.7%, r²SCAN-D4 6.2%, ωB97M(2) 5.3%, CCSD(T) 3.8% on 25. CCSD(T)'s leaves out 1 case with a free Cu atom or opposed spins, withheld by a rule made after this check showed that such values can be far off.", "check_of_the_search": "Of 139 random reactions that were searched again, with 2.5 times the effort and other random starts, 0 of 263 species and 2 of 32 saddles came out over 4 kJ/mol lower. The largest fall in a barrier was 41 kJ/mol (13%). The reaction enthalpies moved by a mean of 0.1 kJ/mol (0.04%). That leaves out 1 whose repeat hadn't ended.", "doubts": ["Some of these results are doubtful; see the notes after them."], "products_less_reactants": {"enthalpy_at_298_K_kJ_per_mol": {"ωB97M-V": 224.9, "PBE0-D3(BJ)": 220.1, "r²SCAN-D4": 222.9, "ωB97M(2)": 244.8, "CCSD(T)": 252.8}, "agreement": "The 5 values agree on its sign. They span 33 kJ/mol, or 15% of ωB97M-V's.", "its_parts_kJ_per_mol": {"ωB97M-V electronic energy": 235.2, "spin–orbit shift": 0.0, "PBE0-D3(BJ) zero-point energy": -13.6, "heating to 298 K": 3.3}, "PBE0-D3(BJ)_entropy_at_298_K_J_per_mol_K": 194, "ωB97M-V_Gibbs_energy_at_1_bar_kJ_per_mol": {"298 K": 167, "500 K": 127, "700 K": 89}, "D3(BJ)_dispersion's_part_of_PBE0's_value_kJ_per_mol": 27.8}, "the_broken_bond_in_PBE0-D3(BJ)": {"ligand": "iPr", "distances_Å": {"Ti–C": 2.124}, "bond_order": 0.74, "relaxed_force_constant_N_per_m": 166, "ligand's_intrinsic_charge_e": -0.4, "ligand's_Bader_charge_e": -0.51, "electronic_energy_to_part_the_unrelaxed_fragments_kJ_per_mol": 289, "their_relaxation_afterwards_kJ_per_mol": {"the rest": -19, "the ligand": -38}}, "ceilings_on_the_rate": {"method": "A rough ceiling, as no path was searched: the equilibrium constant, times the rate at which the two products would rejoin if every collision of hard spheres 5 Å across did so, and at most kT/h. A barrier to rejoining, a change of spin or the need to line up makes the real rate lower, perhaps by powers of ten. It's the forward rate alone, in the high-pressure limit, so a small molecule at a reactor's pressure can be far slower, and a surface far faster. The rates aren't checked against measurements, and an error of 10 kJ/mol changes one 8-fold at 300 °C. The methods share their entropies, whose error can be tenfold too, and isn't in the spread.", "200 °C": {"log10_of_the_rate_per_s": {"ωB97M-V": -4.8, "PBE0-D3(BJ)": -4.3, "r²SCAN-D4": -4.6, "ωB97M(2)": -7.0, "CCSD(T)": -7.9}, "spread_across_methods_in_powers_of_ten": 3.6, "in_ωB97M-V": {"set_by": "the products' parting", "ΔH_kJ_per_mol": 224, "log10_of_the_prefactor_of_exp(−ΔH/RT)_per_s": 19.8}}, "300 °C": {"log10_of_the_rate_per_s": {"ωB97M-V": -0.6, "PBE0-D3(BJ)": -0.1, "r²SCAN-D4": -0.4, "ωB97M(2)": -2.4, "CCSD(T)": -3.1}, "spread_across_methods_in_powers_of_ten": 3.0, "in_ωB97M-V": {"set_by": "the products' parting", "ΔH_kJ_per_mol": 223, "log10_of_the_prefactor_of_exp(−ΔH/RT)_per_s": 19.7}}, "400 °C": {"log10_of_the_rate_per_s": {"ωB97M-V": 2.4, "PBE0-D3(BJ)": 2.8, "r²SCAN-D4": 2.6, "ωB97M(2)": 0.9, "CCSD(T)": 0.3}, "spread_across_methods_in_powers_of_ten": 2.5, "in_ωB97M-V": {"set_by": "the products' parting", "ΔH_kJ_per_mol": 221, "log10_of_the_prefactor_of_exp(−ΔH/RT)_per_s": 19.6}}}, "species": [{"species": "Ti(iPr)(NMe2)3", "name": "tris(dimethylamido)(isopropyl)titanium", "formula": "C9H25N3Ti", "spin": "singlet", "starts_relaxed": {"by the learned potential": 32, "by DFT, until clearly higher": 2}, "in_PBE0-D3(BJ)": {"bonds_to_the_centre": [{"ligand": "iPr", "count": 1, "distances_Å": {"Ti–C": 2.124}, "bond_order": 0.74, "relaxed_force_constant_N_per_m": 166, "ligand's_intrinsic_charge_e": -0.4}, {"ligand": "NMe2", "count": 3, "distances_Å": {"Ti–N": 1.893}, "bond_order": 0.99, "relaxed_force_constant_N_per_m": 307, "ligand's_intrinsic_charge_e": -0.31}], "angles_degrees": {"C–Ti–N": [105, 107, 109], "N–Ti–N": [111, 112]}, "centre's_charge_e": {"intrinsic": 1.31, "Bader": 2.05}, "dipole_moment_D": 1.36, "highest_filled_level_eV": -5.88, "orbital_gap_eV": 5.43, "zero_point_energy_kJ_per_mol": 885.5, "entropy_at_298_K_J_per_mol_K": 610, "strongest_harmonic_infrared_bands_[cm⁻¹,km/mol]": [[611, 168], [991, 392], [1296, 162], [2972, 674], [3009, 258]], "atoms_Å": "Ti 0.000 0.000 0.000; C -2.846 -1.008 0.453; C -1.505 -0.937 1.170; C -1.118 -2.296 1.732; H -3.646 -1.354 1.122; H -2.815 -1.716 -0.381; H -3.157 -0.040 0.049; H -1.602 -0.231 2.010; H -0.231 -2.246 2.368; H -0.910 -3.015 0.932; H -1.924 -2.728 2.341; C -0.802 -1.203 -2.462; N 0.305 -1.038 -1.554; C 1.487 -1.728 -1.993; H -0.556 -0.835 -3.468; H -1.681 -0.651 -2.117; H -1.097 -2.257 -2.559; H 2.313 -1.561 -1.300; H 1.809 -1.379 -2.984; H 1.320 -2.812 -2.070; C 2.205 -1.087 1.465; N 1.544 0.136 1.087; C 2.186 1.303 1.627; H 1.700 -1.957 1.036; H 2.219 -1.225 2.555; H 3.248 -1.106 1.116; H 2.203 1.287 2.726; H 1.670 2.209 1.308; H 3.230 1.377 1.289; C -1.001 2.307 -1.684; N -0.703 1.706 -0.414; C -1.104 2.523 0.703; H -0.672 1.664 -2.500; H -0.495 3.276 -1.797; H -2.079 2.489 -1.805; H -2.188 2.709 0.704; H -0.858 2.039 1.653; H -0.601 3.500 0.692"}}, {"species": "Ti(NMe2)3", "name": "tris(dimethylamido)titanium", "formula": "C6H18N3Ti", "spin": "doublet", "⟨S²⟩_in_ωB97M-V": 0.754, "starts_relaxed": {"by the learned potential": 32, "by DFT, until clearly higher": 1}, "in_PBE0-D3(BJ)": {"bonds_to_the_centre": [{"ligand": "NMe2", "count": 3, "distances_Å": {"Ti–N": 1.912}, "bond_order": 0.94, "relaxed_force_constant_N_per_m": 294, "ligand's_intrinsic_charge_e": -0.37}], "angles_degrees": {"N–Ti–N": [120]}, "centre's_charge_e": {"intrinsic": 1.12, "Bader": 1.73}, "centre's_intrinsic_spin_population": 1.11, "dipole_moment_D": 0.0, "highest_filled_level_eV": -4.65, "orbital_gap_eV": 4.0, "zero_point_energy_kJ_per_mol": 640.9, "entropy_at_298_K_J_per_mol_K": 517, "strongest_harmonic_infrared_bands_[cm⁻¹,km/mol]": [[599, 210], [991, 456], [1292, 172], [2966, 762], [3002, 274]], "atoms_Å": "Ti 0.000 0.000 0.000; C 2.470 1.646 0.042; N 1.031 1.610 0.056; C 0.455 2.928 0.118; H 2.889 0.636 0.031; H 2.859 2.181 -0.837; H 2.869 2.151 0.934; H 0.750 3.463 1.033; H -0.637 2.882 0.096; H 0.770 3.545 -0.736; C -2.789 -0.985 0.243; N -1.807 -0.005 0.630; C -2.342 0.972 1.542; H -2.372 -1.697 -0.473; H -3.659 -0.514 -0.237; H -3.162 -1.555 1.107; H -2.731 0.500 2.455; H -1.574 1.685 1.849; H -3.170 1.542 1.092; C 1.922 -1.640 -1.560; N 0.781 -1.607 -0.683; C 0.298 -2.927 -0.370; H 1.687 -2.147 -2.507; H 2.773 -2.170 -1.108; H 2.254 -0.629 -1.811; H -0.545 -2.882 0.324; H -0.036 -3.466 -1.269; H 1.077 -3.539 0.106"}}, {"species": "iPr", "name": "isopropyl radical", "formula": "C3H7", "smiles": "C[CH]C", "spin": "doublet", "⟨S²⟩_in_ωB97M-V": 0.754}], "notes_on_the_results": {"doubts": ["ωB97M-V's reaction energy is 28 kJ/mol below CCSD(T)'s 263 (both electronic), so the main value is unsure."]}, "run_times": ["search over shapes, conformers and spins, with the learned potential OrbMol-v2, 3 runs (10 to 38 atoms): 12 to 758 s each on 4 vCPUs (AMD EPYC, Intel Xeon).", "PBE0-D3(BJ) relaxations and vibrations, in the DFT code, 2 runs (28 to 38 atoms): 239 to 448 s each on 16 vCPUs (AMD EPYC).", "single points in four functionals, with PBE0's charges and bond orders, in the DFT code, 2 runs (28 to 38 atoms): 211 to 297 s each on 16 vCPUs (AMD EPYC).", "PBE0-D3(BJ) relaxations and vibrations, in the DFT code (10 atoms): 15 s on 4 vCPUs (AMD EPYC).", "single points in four functionals, with PBE0's charges and bond orders, in the DFT code (10 atoms): 28 s on 4 vCPUs (AMD EPYC).", "CCSD(T) in a triple-zeta basis, and MP2 in a quadruple-zeta one, in the DFT code, 2 runs (28 to 38 atoms): 93 to 116 s each on one H200.", "CCSD(T) in a triple-zeta basis, and MP2 in a quadruple-zeta one, in the DFT code (10 atoms): 24 s on 8 vCPUs (AMD EPYC).", "PBE0-D3(BJ) single points of the two unrelaxed fragments, in the DFT code (28 atoms): 30 s on 8 vCPUs (AMD EPYC)."]}